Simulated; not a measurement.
{"formula": "La4PtBr5", "space_group": "P-1", "property": "effective masses", "method": {"name": "r²SCAN+rVV10 without spin–orbit coupling or phonons, as the bare bands' conductivity masses, averaged over each edge's carriers at 300 K", "program": "The DFT code and BoltzTraP2 26.3.1", "known_error": "We have no test on magnets, whose masses depend strongly on the functional."}, "notes": ["A carrier's mass is the harmonic mean over directions.", "The distance to the next band is the least at one k-point, among the states within 0.1 eV of the edge.", "The moments are held in their order, which a real crystal may have lost at 300 K. Another order, even of nearly the same energy, can halve or double a heavy mass.", "The remaining notes are on the crystal's structure and ground state.", "r²SCAN+rVV10 can choose the wrong magnetic order, or give one to a crystal that really has none."], "caution": "Some of these results are doubtful; see the notes after them.", "structure": {"cell": {"a": 8.181, "b": 8.666, "c": 10.091, "alpha": 115.07, "beta": 101.01, "gamma": 91.61}, "sites": [["La", "2i", 0.0723, 0.1772, 0.3541], ["La", "2i", 0.2407, 0.2246, 0.0033], ["La", "2i", 0.2607, 0.7786, 0.0033], ["La", "2i", 0.3955, 0.8232, 0.6461], ["Pt", "1a", 0, 0, 0], ["Pt", "1d", 0.5, 0, 0], ["Br", "1c", 0, 0.5, 0], ["Br", "1e", 0.5, 0.5, 0], ["Br", "2i", 0.1611, 0.547, 0.6658], ["Br", "2i", 0.1684, 0.1192, 0.6658], ["Br", "2i", 0.3304, 0.9002, 0.3419], ["Br", "2i", 0.3362, 0.4422, 0.3419]], "relaxed_in": "r²SCAN+rVV10", "starting_structure": "a calculated one from the Alexandria database"}, "values": {"electron_mass_mₑ": 1.0, "electron_masses_by_direction_mₑ": {"at 5° from a": 0.42, "at 4° from the normal to the ab plane": 2.6, "at 7° from b": 7.0}, "electron_density_of_states_mass_mₑ": 1.9, "effective_density_of_conduction_states_at_300_K_per_cm3": 6.4e+19, "distance_to_the_next_conduction_band_of_its_spin_eV": 0.0, "hole_mass_mₑ": 0.58, "hole_masses_by_direction_mₑ": {"at 7° from a": 0.22, "at 9° from b": 3.5, "at 2° from the normal to the ab plane": 4.3}, "hole_density_of_states_mass_mₑ": 2.7, "effective_density_of_valence_states_at_300_K_per_cm3": 1.1e+20, "distance_to_the_next_valence_band_of_its_spin_eV": 0.0}, "ground_state": {"method": "r²SCAN+rVV10", "program": "dft", "energy_above_hull_meV_per_atom": 6, "magnetic_order": "antiferromagnetic"}, "notes_on_the_results": {"notes": ["The gap of these bands, 0.18 eV, is well under HSE06's, 0.40, so a light band's mass is probably too light.", "The magnetic cell is twice as large as the crystal's primitive cell. That folds the bands, so the next band can be the same one, brought from another wavevector.", "A check of the slopes at some points suggests that the interpolation makes the holes about 12% too heavy.", "The remaining notes are on the crystal's structure and ground state.", "The crystal's relaxation began in space group C2/m with 10 atoms in the primitive cell, and didn't keep that symmetry.", "The pattern of the opposed spins is in doubt, since the order that was lowest in rougher runs seems to lack a change of structure by which the ground state gained.", "The ground state's band edges weren't searched for again with spin–orbit coupling, so its gap with that may be too wide.", "In r²SCAN+rVV10, a gap as narrow as this crystal's is often half the real one, or less."]}, "run_times": {"this_property": ["r²SCAN+rVV10 single point with band energies, 7 runs (40 atoms, 100 k-points, spin-polarised): from 4.3 min (bands at 1 k-point) to 32 min (bands at 320 k-points) on 16 vCPUs, summing to 1.9 h.", "BoltzTraP2, band interpolation and Boltzmann transport (40 atoms, 26 bands, 725 irreducible k-points): 19 s on 4 vCPUs (Intel Xeon).", "Together these used 31 vCPU-hours."]}}